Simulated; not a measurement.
{"formula": "Nb2VPd9", "space_group": "P4/mmm", "property": "orbital make-up of the electronic states", "method": {"name": "r²SCAN, with Löwdin's projections of the states", "program": "our DFT code", "known_error": "In our tests on 61 crystals, our DFT code and VASP agreed within 0.05 eV on a centre and 1 point on a share nine times in ten, but another choice of orbitals often changes a share by 10 to 60% of itself, and typically moves a centre by 0.1 eV, or by 0.3 for an early metal's d and 0.7 for a metal's p."}, "notes": ["Our DFT code projects the states on free atoms' orbitals, made orthogonal by Löwdin's method, and our own script averages over energy, so counts and shares are approximate.", "A shell's centre is the mean energy of the middle 80% of its filled states, over all its element's atoms, and its marks are the means around their 10% and 90% points. Its count includes its share of the bonds, so a formally empty shell has one too.", "Energies are from the Fermi level, and states are counted down to −12 eV, or −17 for Nb 4d and V 3d. A shell may have gaps between its marks, so its centre is a mean and needn't be a level. Weight in a distant band can pull a mark far out, and the centre too.", "Densities of states are of both spins, and are converged to about 5%, except beside narrow peaks and in dips. Those at the Fermi level are averaged over about 0.1 eV, so beside a steep edge they take in its tail.", "The rest of the states lies in shells that aren't named, such as most elements' outer s, or in no orbital, as between the atoms. Most metals' empty p shells aren't projected on, so their neighbours' counts and shares take in part of that weight.", "The remaining notes are on the crystal's structure and ground state.", "r²SCAN can give a metal moments that are too large, or that the real one lacks, and can choose the wrong order."], "structure": {"cell": {"a": 3.936, "c": 11.77}, "sites": [["Nb", "2g", 0, 0, 0.3266], ["V", "1a", 0, 0, 0], ["Pd", "1c", 0.5, 0.5, 0], ["Pd", "2e", 0, 0.5, 0.5], ["Pd", "2h", 0.5, 0.5, 0.3361], ["Pd", "4i", 0, 0.5, 0.1685]], "relaxed_in": "r²SCAN", "starting_structure": "a calculated one from the Alexandria database"}, "values": {"filled_shells": {"Nb 4d": {"electrons_per_atom": 4.0, "centre_eV": -3.58, "lower_mark_eV": -5.9, "upper_mark_eV": -0.7}, "V 3d": {"electrons_per_atom": 3.6, "centre_eV": -1.76, "lower_mark_eV": -4.7, "upper_mark_eV": -0.4}, "Pd 4d": {"electrons_per_atom": 9.2, "centre_eV": -3.75, "lower_mark_eV": -5.6, "upper_mark_eV": -1.7}}, "states_at_the_fermi_level_per_eV_per_atom": 0.23, "mean_states_per_eV_per_atom_in_ranges_from_the_fermi_level": {"−1.5 to 0 eV": 0.59, "−0.3 to 0 eV": 0.3, "0 to 0.3 eV": 0.73, "0 to 1.5 eV": 1.05}, "shares_at_the_fermi_level_percent": {"Nb 4d": 56, "Pd 4d": 25, "V 3d": 5, "the rest": 14}, "states_at_the_fermi_level_per_eV_per_atom_of_its_element": {"Nb 4d": 0.78, "V 3d": 0.14, "Pd 4d": 0.079}}, "ground_state": {"method": "r²SCAN", "program": "our DFT code", "energy_above_hull_meV_per_atom": 41, "magnetic_order": "antiferromagnetic"}, "notes_on_the_results": {"notes": ["Within 1.5 eV of the Fermi level the density of states, per eV and atom and averaged over about 0.1 eV, is highest (1.56) at +0.40 eV. It stays above half of that from +0.18 to +1.33 eV. Within 1.5 eV of the Fermi level it is lowest (0.23) at −0.05 eV."]}, "run_times": {"this_property": ["Our DFT code, r²SCAN single point with density of states (24 atoms, 7×7×7 k-mesh, 12×12×12 k-mesh for the density of states, spin-polarised): 6.6 min on 16 vCPUs (Intel Xeon)."]}}